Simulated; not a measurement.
{"material": "amorphous La₆₀Ta₄₀ oxide", "nominal_atomic_percent": {"La": 20.69, "O": 65.52, "Ta": 13.79}, "how_its_cells_were_made": "The learned potential PET-MAD-S 1.6 cooled 6 melts of about 99 atoms (starting temperature 4200 to 4400 K) at 91 to 97 K/ps, with its pressure corrected to DFT's, to 45% of their starting temperature, and then to 300 K in a few ps. VASP, in r²SCAN+rVV10 without spin, then relaxed each glass's atoms and volume at 0 K. Springs kept the hot anions from pairing. So fast a quench leaves more disorder than a real glass has, and the composition may really crystallise or unmix.", "cell": "Number 6 of 6. One cell's values scatter about the glass's.", "atoms_in_the_cell": {"La": 20, "O": 65, "Ta": 14}, "structure": {"method": "A learned potential's quench, last relaxed in r²SCAN+rVV10 by our DFT code.", "cubic_cell_side_angstrom": 11.344, "positions_angstrom": {"La": [[1.62, 5.03, 5.68], [7.48, 6.31, 1.95], [6.66, 3.43, 7.49], [9.33, 0.63, 5.84], [8.19, 2.7, 10.95], [5.87, 10.07, 4.58], [3.75, 0.78, 1.84], [9.25, 4.63, 5.25], [4.66, 8.38, 0.66], [11.25, 1.04, 0.52], [7.34, 1.87, 3.08], [8.79, 6.58, 9.43], [6.31, 10.36, 9.06], [3.89, 8.5, 7.22], [1.48, 10.07, 3.9], [3.26, 4.75, 1.46], [1.47, 6.29, 9.82], [3.6, 1.33, 5.99], [10.76, 5.17, 1.69], [2.46, 10.41, 10.24]], "O": [[10.96, 7.67, 8.72], [0.98, 0.73, 2.86], [2.6, 3.4, 6.91], [7.28, 4.19, 3.49], [6.63, 6.66, 10.89], [3.97, 6.2, 11.1], [8.62, 4.57, 0.97], [6.52, 11.06, 2.24], [3.85, 5.45, 4.72], [4.74, 10.6, 6.79], [4.57, 2.33, 8.35], [8.77, 0.97, 1.54], [6.53, 8.48, 7.67], [10.27, 10.17, 4.3], [4.21, 8.81, 9.57], [5.41, 8.35, 2.92], [7.36, 0.38, 4.78], [0.01, 8.29, 2.68], [0.55, 3.09, 1.75], [5.31, 5.77, 2.71], [9.78, 7.16, 0.41], [8.52, 9.03, 2.42], [8.68, 3.98, 8.82], [5.37, 7.67, 5.47], [2.95, 8.39, 4.79], [2.1, 2.83, 4.44], [8.71, 6.46, 7.01], [10.35, 2.44, 10.24], [6.8, 9.55, 0.07], [6.74, 1.65, 9.34], [8.77, 8.96, 9.43], [10.99, 4.39, 6.96], [8.48, 0.02, 10.59], [6.64, 5.36, 5.64], [0.08, 4.52, 3.96], [1.76, 7.07, 7.22], [8.01, 8.36, 5.16], [10.17, 10.14, 0.69], [6.21, 6.02, 8.15], [3.01, 7.01, 2.35], [3.57, 3.09, 10.72], [5.38, 2.91, 5.48], [3.62, 5.13, 8.78], [10.62, 10.17, 7.34], [10.67, 5.26, 9.77], [9.33, 6.54, 3.43], [8.32, 2.79, 6.15], [3.77, 11.31, 4.03], [8.3, 11.26, 7.91], [1.33, 5.58, 0.6], [10.86, 1.71, 7.68], [6.03, 4.04, 10.13], [1.19, 3.74, 9.27], [2.26, 1.11, 8.44], [4.61, 0.2, 10.47], [1.11, 8.46, 11.1], [10.93, 7.89, 5.51], [4.67, 3.14, 2.92], [10.08, 2.2, 4.14], [2.07, 0.83, 0.25], [0.05, 11.07, 9.61], [1.73, 9.68, 7.78], [3.23, 9.97, 1.28], [1.25, 0.27, 5.85], [6.0, 2.06, 0.69]], "Ta": [[10.58, 3.65, 8.72], [0.33, 8.37, 7.22], [0.51, 2.49, 3.53], [7.02, 7.12, 6.48], [9.58, 8.44, 4.06], [5.46, 4.32, 4.2], [5.16, 1.98, 10.35], [5.37, 5.72, 9.84], [4.13, 7.23, 3.81], [0.76, 0.31, 7.68], [2.94, 3.34, 8.75], [7.99, 10.49, 1.17], [10.97, 8.5, 0.86], [9.5, 10.59, 9.16]]}}, "density": {"method": "The volume that VASP's r²SCAN+rVV10 gave after the learned potential's quench.", "known_error": "It was 4% from the measured density (root mean square) in 45 oxide glasses and dense films.", "g_per_cm3": 7.22}, "thermal_conductivity": {"method": "Calculated by the harmonic theory of Allen and Feldman, in r²SCAN+rVV10 without spin, by our plane-wave PAW DFT code. That relaxed the cell's atoms again at its volume, to 0.003 eV/Å, and found its force constants by perturbation theory, at 500 eV and Γ. They were interpolated to 4×4×4 wavevectors, with the long-ranged forces of the Born charges. A mode's diffusivity sums its couplings to the others by the heat flux, and we gave that sum's delta function a Gaussian's standard deviation of 0.93 meV, which is four spacings of the lower half of the modes. The modes have Bose–Einstein statistics, and the structure is frozen at every temperature. Anharmonicity, the long free paths of sound waves, any electrons' heat and a film's interfaces are left out.", "known_error": "It usually reads low, and it failed its check on films. For about 55 bulk oxide glasses at room temperature, it gave a median 0.8 of the measured value, and 0.65 to 1.1 for eight in ten. About a quarter of those were measured as diffusivities, which we multiplied by our own heat capacities. For 19 oxide and nitride films the median was 0.8 too, but that range was 0.5 to 1.6, and it predicted the changes between one laboratory's films no better than assuming none. In–Zn and In–Ga–Zn oxides read 0.45 to 0.75, and no oxide of Hf or Zr could be checked. Other temperatures are nearly unchecked, and the cold values can be much lower still, as Si₃N₄'s was at 100 K.", "cautions": ["Some of these results are doubtful; see the notes after them."], "at_300_k_w_per_m_k": 0.75, "along_x_y_and_z_at_300_k_w_per_m_k": [0.749, 0.768, 0.733], "by_temperature_w_per_m_k": {"100 K": 0.428, "150 K": 0.557, "200 K": 0.646, "250 K": 0.707, "300 K": 0.75, "400 K": 0.803, "500 K": 0.832, "600 K": 0.849}, "notes_on_the_results": {"cautions": ["In this cell, some interpolated modes away from Γ are imaginary, and are left out."]}}, "dielectric_response": {"method": "Perturbation theory in r²SCAN+rVV10 by our DFT code, on a shifted 2×2×2 mesh, with the ions' part from the harmonic modes at Γ. One soft mode can dominate that part in a cell.", "known_error": "These weren't themselves checked against measurements. In 356 oxide cells both constants were a median 2% above those of a method in VASP, whose static constant erred by about 25% against measured oxides. That one was 1.6 to 1.8 times too high for five of nine films with much La or Zr, and only 0.4 to 0.6 of the four highest measured constants, those of Nb₂O₅, SrTa₂O₆, LaLuO₃ and a bismuth borate.", "electronic_dielectric_constant": 4.3, "static_dielectric_constant": 28.9, "mean_born_charges_e": {"La": 4.28, "O": -2.51, "Ta": 5.55}}, "run_times": ["r²SCAN+rVV10 relaxation, perturbation theory with a field and Allen–Feldman sums in our DFT code (99 atoms): 730 s on 16 vCPUs (AMD EPYC)."]}